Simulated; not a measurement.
{"series": "HfO2 with n Sc on cation sites and n P on cation sites, in a cell of 32 formula units, stress-free", "what_changes": "the number n", "about": "These values are gathered from the members' own records, and the series may have further members that aren't given here. A pair of members is compared in the methods that have both. The methods disagree on it if two put it in opposite orders, each by more than any stated margin, and it's otherwise too close to tell if one is within that margin. Signs are counted likewise. A percentage is null where the mean size is within the margin. Agreement between methods doesn't show that they're right.", "quantities": [{"quantity": "the monoclinic (P2₁/c) phase's energy over the polar phase's, in meV per formula unit"}, {"quantity": "the tetragonal (P4₂/nmc) phase's energy over the polar phase's, in meV per formula unit"}, {"quantity": "the polar phase's gap, in eV", "methods_and_checks": ["DFT, from structures that the learned potential PET-MAD proposed. Each semilocal functional has its own relaxations, and any other method is a single point on those of r²SCAN+rVV10. The gap counts a defect's level. The nearest checks against measurements follow. The HSE06 gap, against a film of Hf0.5Zr0.5O2: 6% too high on 1 value (mark 10%). This met our marks."], "agreement": {"margin": 0.03, "all methods": {"on_each_pair's_order": {"agree": 5, "disagree": 0, "too_close_to_tell": 1}}, "r²SCAN against r²SCAN+rVV10": {"on_each_pair's_order": {"agree": 5, "disagree": 0, "too_close_to_tell": 1}, "mean_difference": 0.0075, "mean_absolute_difference_as_percent_of_the_mean_size": 0.2}, "PBEsol against r²SCAN+rVV10": {"on_each_pair's_order": {"agree": 5, "disagree": 0, "too_close_to_tell": 1}, "mean_difference": -0.568, "mean_absolute_difference_as_percent_of_the_mean_size": 12.1}, "LDA against r²SCAN+rVV10": {"on_each_pair's_order": {"agree": 5, "disagree": 0, "too_close_to_tell": 1}, "mean_difference": -0.578, "mean_absolute_difference_as_percent_of_the_mean_size": 12.3}, "HSE06 against r²SCAN+rVV10": {"on_each_pair's_order": {"agree": 5, "disagree": 0, "too_close_to_tell": 1}, "mean_difference": 1.18, "mean_absolute_difference_as_percent_of_the_mean_size": 25.2}}}, {"quantity": "the barrier to uniform reversal by the tetragonal structure, in meV per formula unit"}, {"quantity": "the barrier to uniform reversal across the cation planes, in meV per formula unit"}, {"quantity": "the barrier on the lowest free path found, in meV per formula unit"}, {"quantity": "the polarisation that reverses by the tetragonal structure, in μC/cm²", "methods_and_checks": ["DFT, from structures that the learned potential PET-MAD proposed. Each semilocal functional has its own relaxations, and any other method is a single point on those of r²SCAN+rVV10. The nearest checks against measurements follow, for r²SCAN+rVV10. The polarisation by the tetragonal route, against spontaneous ones inferred from Y-doped HfO2 films: 12% off on 3 values (mark 20%). This met our marks. That polarisation, against √3 times the remanent one of (111) HfO2 films with Ce, Y or Zr: 2.1 times as large on 5 values (mark 20%); the changes are 46% off; 2 of 2 go the right way. This missed our marks. A remanent value counts only the part of a film that is polar and switches."]}, {"quantity": "the polarisation that reverses across the cation planes, in μC/cm²", "methods_and_checks": ["DFT, from structures that the learned potential PET-MAD proposed. Each semilocal functional has its own relaxations, and any other method is a single point on those of r²SCAN+rVV10. The nearest checks against measurements follow, for r²SCAN+rVV10. The polarisation by the tetragonal route, against spontaneous ones inferred from Y-doped HfO2 films: 12% off on 3 values (mark 20%). This met our marks. That polarisation, against √3 times the remanent one of (111) HfO2 films with Ce, Y or Zr: 2.1 times as large on 5 values (mark 20%); the changes are 46% off; 2 of 2 go the right way. This missed our marks. A remanent value counts only the part of a film that is polar and switches."], "agreement": {"margin": 0.3, "all methods": {"on_each_pair's_order": {"agree": 6, "disagree": 0}}, "r²SCAN against r²SCAN+rVV10": {"on_each_pair's_order": {"agree": 6, "disagree": 0}, "mean_difference": 1.27, "mean_absolute_difference_as_percent_of_the_mean_size": 1.7}, "PBEsol against r²SCAN+rVV10": {"on_each_pair's_order": {"agree": 6, "disagree": 0}, "mean_difference": -0.425, "mean_absolute_difference_as_percent_of_the_mean_size": 0.6}, "LDA against r²SCAN+rVV10": {"on_each_pair's_order": {"agree": 6, "disagree": 0}, "mean_difference": -0.575, "mean_absolute_difference_as_percent_of_the_mean_size": 0.9}}}]}